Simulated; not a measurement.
{"formula": "Rb3Pb2CeS6", "space_group": "C2/m", "property": "Bader charges", "method": {"name": "r²SCAN+rVV10, with Bader's analysis of the density", "program": "our DFT code", "known_error": "In our tests on over 100 crystals, our DFT code's and VASP's mean charges of an element differed by 0.01 e in the median, and by about 0.3 e at most, in perchlorates, where our DFT code's match a calculation with all the electrons."}, "notes": ["A Bader charge is not an oxidation state: in a salt it's usually smaller, and in an alloy it also counts how the atoms share the space.", "Our own script averages the atoms' charges, and gives any maximum of the density on a bond between two like atoms of a non-metal or metalloid to those atoms.", "Electrons between the atoms, as in an electride, count as an atom's unless the density has a maximum there.", "The values leave out spin–orbit coupling.", "The remaining notes are on the crystal's structure and ground state.", "r²SCAN leaves the 4f electron of trivalent Ce at the Fermi level, which can make an insulator a metal. A partly filled 4f shell has several states in r²SCAN, and a calculation can end in one that is up to 0.1 eV per atom above the lowest."], "values": {"mean_charges_e": {"Rb": 0.8, "Pb": 1.11, "Ce": 1.96, "S": -1.1}, "mean_basin_volumes_Å3": {"Rb": 27.9, "Pb": 23.8, "Ce": 18.8, "S": 32.5}}, "structure": {"cell": {"a": 7.253, "b": 12.551, "c": 7.959, "beta": 107.59}, "sites": [["Rb", "2a", 0, 0, 0], ["Rb", "4g", 0, 0.3265, 0], ["Pb", "4h", 0, 0.1658, 0.5], ["Ce", "2d", 0, 0.5, 0.5], ["S", "4i", 0.2518, 0, 0.7024], ["S", "8j", 0.2245, 0.3418, 0.6996]], "relaxed_in": "r²SCAN+rVV10", "starting_structure": "a calculated one from the Alexandria database"}, "ground_state": {"method": "r²SCAN+rVV10", "program": "our DFT code", "energy_above_hull_meV_per_atom": 32, "magnetic_order": "none"}, "notes_on_the_results": {"notes": ["The remaining notes are on the crystal's structure and ground state.", "The ground state's Fermi level lies about 0.2 eV below a gap of about 0.7 eV, with 1 hole between them for every 12 atoms."]}, "run_times": {"this_property": ["Our DFT code, r²SCAN+rVV10 single point with Bader charges (12 atoms, 256 k-points): 49 s on 16 vCPUs (Intel Xeon)."]}}